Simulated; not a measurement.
{"formula": "AgScW2O8", "space_group": "P1", "property": "relaxed structure and formation energy", "method": {"name": "r²SCAN", "program": "our DFT code", "known_error": "On oxides and halides in our tests, it missed measured formation enthalpies by 0.07 eV per atom and volumes by 1% on average. Its competing phases and elements may have used any of our builds. Put on one zero, their energies agreed within 0.13 meV per atom in nine of ten, but about one magnetic run in fifty ended in another state."}, "notes": ["A learned potential took the relaxation's first steps, and DFT finished it. No distortion of lower symmetry was looked for, except any that an order of spins or orbitals brings, so the crystal may be unstable against one.", "The values with spin–orbit coupling rest on a further run, with no atom moved. All the others leave it out. In our tests on six compounds, our DFT code and VASP differed by 0.01 eV per atom on average in the coupling's effect on the formation energy.", "The hull is built from a list of measured and predicted phases of these elements, in the same method. Most of those were relaxed by a learned potential and then loosely by DFT, which in a few left the potential's cell as it was.", "In our tests the cohesive energies of 22 transition metals missed by 0.4 eV per atom on average, and a compound carries its elements' errors in proportion.", "A label such as W1 counts that element's sites, in the structure's order.", "The formation energy is relative to fcc Ag, hcp Sc (ferromagnetic in r²SCAN, unlike the real metal; the moments lower that metal by about 40 meV per Sc atom), bcc W and O₂ molecules.", "r²SCAN puts Cu's and Ag's filled d levels too high, so such a compound's gap is typically 0.8 to 1.5 eV too narrow, and can close."], "structure": {"cell": {"a": 4.974, "b": 6.097, "c": 6.196, "alpha": 117.65, "beta": 110.13, "gamma": 90.78}, "sites": [["Ag", "1a", 0, 0, 0], ["Sc", "1a", 0.3956, 0.4516, 0.941], ["W", "1a", 0.2137, 0.7406, 0.4621], ["W", "1a", 0.7061, 0.3804, 0.4571], ["O", "1a", 0.1181, 0.5449, 0.6514], ["O", "1a", 0.1914, 0.0538, 0.6777], ["O", "1a", 0.2454, 0.7603, 0.1914], ["O", "1a", 0.3244, 0.364, 0.2211], ["O", "1a", 0.5919, 0.7532, 0.6493], ["O", "1a", 0.6489, 0.3559, 0.7162], ["O", "1a", 0.7247, 0.0742, 0.2506], ["O", "1a", 0.8055, 0.5533, 0.2579]], "relaxed_in": "r²SCAN", "before_relaxation": {"source": "a calculated one from the Alexandria database", "space_group": "P1", "cell": {"a": 5.085, "b": 6.231, "c": 6.302, "alpha": 118.46, "beta": 109.71, "gamma": 90.99}, "sites": [["Ag", "1a", 0, 0, 0], ["Sc", "1a", 0.3888, 0.4486, 0.924], ["W", "1a", 0.2092, 0.735, 0.4459], ["W", "1a", 0.7018, 0.3976, 0.4505], ["O", "1a", 0.117, 0.5516, 0.6407], ["O", "1a", 0.1937, 0.0559, 0.6657], ["O", "1a", 0.239, 0.7552, 0.1726], ["O", "1a", 0.3132, 0.3707, 0.2115], ["O", "1a", 0.5936, 0.7615, 0.6367], ["O", "1a", 0.6414, 0.371, 0.7095], ["O", "1a", 0.7135, 0.0859, 0.2382], ["O", "1a", 0.7968, 0.5567, 0.245]]}}, "values": {"formation_energy_eV_per_atom": -2.361, "energy_above_hull_meV_per_atom": 50, "cohesive_energy_eV_per_atom": 6.16, "band_gap_eV": 2.27, "gap_is_direct": false, "least_direct_gap_eV": 2.48, "density_g_per_cm3": 7.05, "volume_Å3_per_atom": 12.73, "magnetic_order": "none", "formation_energy_with_spin_orbit_eV_per_atom": -2.35, "band_gap_with_spin_orbit_eV": 2.22, "least_direct_gap_with_spin_orbit_eV": 2.37, "dimensions_of_bonding": 3, "is_polar": true, "nearest_neighbours_Å": {"W–O": 1.73, "Sc–O": 2.08, "Ag–O": 2.23}, "neighbours": {"Ag": "6 O at 2.23 to 2.84 Å [distorted AgO₆ trigonal prism; 2 more O at 3.32 to 3.33 Å]", "Sc": "6 O at 2.08 to 2.17 Å [ScO₆ trigonal prism]", "W1 and W2": "6 O at 1.73 to 2.29 Å [WO₆ octahedron, uneven bonds, angles 72 to 105°]", "O1": "2 W at 1.94 and 2.17 Å, 1 Sc at 2.17 Å and 1 Ag at 2.84 Å", "O2 and O3": "1 W at 1.78 to 1.79 Å, 1 Sc at 2.15 to 2.17 Å and 1 Ag at 2.39 to 2.63 Å", "O4": "2 W at 1.92 and 2.29 Å, 1 Sc at 2.17 Å and 1 Ag at 2.23 Å", "O5": "2 W at 1.82 and 2.21 Å and 1 Ag at 2.23 Å", "O6": "1 W at 1.79 Å and 1 Sc at 2.08 Å (W–O–Sc 143°)", "O7": "1 W at 1.73 Å and 1 Ag at 2.31 Å (W–O–Ag 121°)", "O8": "2 W at 1.96 and 2.12 Å and 1 Sc at 2.12 Å"}, "shortest_distances_of_other_pairs_Å": {"Sc–W": 3.27, "W–W": 3.31, "Ag–W": 3.51, "Ag–Sc": 3.59}, "lowest_mixture_of_other_formulas": [{"formula": "Ag2W2O7", "space_group": "P-1", "share_of_atoms": 0.458, "formation_energy_eV_per_atom": -1.746, "structure_is_from": "the Materials Project"}, {"formula": "Sc2W3O12", "space_group": "Pbcn", "share_of_atoms": 0.354, "formation_energy_eV_per_atom": -2.795, "structure_is_from": "the Materials Project"}, {"formula": "Sc2WO6", "space_group": "P321", "share_of_atoms": 0.188, "formation_energy_eV_per_atom": -3.208, "structure_is_by_analogy": true}], "energy_above_that_mixture_meV_per_atom": 31}, "notes_on_the_results": {"notes": ["Through its 6 O, Ag shares edges with 2 Sc and 2 W, and corners with 5 W. Through its 6 O, Sc shares edges with 2 Ag and 2 W, and corners with 5 W. Through its 6 O, W1 shares edges with 1 Ag, 1 Sc and 2 W, and corners with 3 Ag and 3 Sc. Through its 6 O, W2 shares edges with 1 Ag, 1 Sc and 2 W, and corners with 2 Ag and 2 Sc.", "The crystal lies 50 meV per atom above another structure of this formula, one built by analogy with a form of LiScW₂O₈, in space group C2/c. That structure has a formation energy of −2.411 eV per atom and 12.3 Å³ per atom, and is listed with 24 atoms in its primitive cell. On its own mesh of k-points, that structure's gap is 2.3 eV in r²SCAN.", "No moments survive from a start with parallel spins.", "The band gap is indirect, from the zone-boundary point k = (0.5, 0, 0) to the zone-boundary point k = (0, 0.5, 0). The least direct gap lies at a point near k = (0.25, 0.25, −0.04). Here k is in the reciprocal axes of the conventional cell."]}, "run_times": {"relaxation_and_ground_state": ["The learned potential PET-MAD, first guess at the structure, which DFT may not use (12 atoms): 19 s on 4 vCPUs (AMD EPYC).", "Our DFT code, r²SCAN single point, 2 runs (12 atoms): 7 s (45 k-points) and 21 s (64 k-points, spin-polarised) on 4 vCPUs (AMD EPYC).", "Our DFT code, r²SCAN single point (12 atoms, 252 k-points): 14 s on 16 vCPUs (AMD EPYC).", "Our DFT code, r²SCAN relaxation (12 atoms, 64 k-points, 7 steps): 13 s on 16 vCPUs (AMD EPYC).", "Our DFT code, r²SCAN single point with band energies (12 atoms, 64 k-points, bands at 247 k-points): 20 s on 16 vCPUs (AMD EPYC).", "Our DFT code, r²SCAN single point with band energies, 2 runs (12 atoms, 64 k-points): 17 s (bands at 30 k-points) and 23 s (bands at 45 k-points) on 4 vCPUs (AMD EPYC).", "Our DFT code, r²SCAN+SOC single point with band energies (12 atoms, 45 k-points, bands at 16 k-points): 14 s on 16 vCPUs (AMD EPYC).", "Together these used 22 vCPU-minutes."]}}